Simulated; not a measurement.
{"formula": "Y2Cu7Al", "space_group": "P-4m2", "property": "relaxed structure and formation energy", "method": {"name": "r²SCAN", "program": "dft", "known_error": "On alloys and other crystals with few anions or none in our tests, it missed measured formation enthalpies by 0.05 eV per atom and volumes by 1.5% on average. Its competing phases and elements may have used any of our builds. Put on one zero, their energies agreed within 0.13 meV per atom in nine of ten, but about one magnetic run in fifty ended in another state."}, "notes": ["A learned potential took the relaxation's first steps, and DFT finished it. No distortion of lower symmetry was looked for, except any that an order of spins or orbitals brings, so the crystal may be unstable against one.", "The hull is built from a list of measured and predicted phases of these elements, in the same method. Most of those were relaxed by a learned potential and then loosely by DFT, which in a few left the potential's cell as it was.", "In our tests the cohesive energies of 22 transition metals missed by 0.4 eV per atom on average, and a compound carries its elements' errors in proportion.", "The states at the Fermi level are averaged over about 0.1 eV.", "A label such as Cu1 counts that element's sites, in the structure's order.", "The formation energy is relative to hcp Y (ferromagnetic in r²SCAN, unlike the real metal; the moments lower that metal by about 40 meV per Y atom), fcc Cu and fcc Al.", "Our list of phases has no other structure of this formula, so none was compared."], "values": {"formation_energy_eV_per_atom": -0.205, "energy_above_hull_meV_per_atom": 82, "cohesive_energy_eV_per_atom": 4.11, "band_gap_eV": 0.0, "states_at_fermi_level_per_eV_per_atom": 0.5, "unenhanced_sommerfeld_coefficient_mJ_per_K2_per_mol_of_atoms": 1.18, "density_g_per_cm3": 6.77, "volume_Å3_per_atom": 15.93, "magnetic_order": "none", "dimensions_of_bonding": 3, "is_polar": false, "nearest_neighbours_Å": {"Cu–Cu": 2.4, "Cu–Al": 2.48, "Y–Cu": 2.95}, "neighbours": {"Y": "14 Cu at 2.95 to 3.38 Å and 2 Al at 3.38 Å", "Cu1 and Cu2": "8 Cu (4 at 2.41 and 4 at 2.71 Å) and 4 Y at 3.27 Å [distorted cuboctahedron]", "Cu3": "4 Cu at 2.48 Å, 4 Al at 2.71 Å and 4 Y at 3.38 Å", "Cu4": "3 Cu (1 at 2.40 and 2 at 2.48 Å), 2 Al at 2.48 Å and 4 Y at 2.97 Å", "Cu5": "5 Cu (1 at 2.40 and 4 at 2.41 Å) and 4 Y at 2.95 Å", "Al": "8 Cu (4 at 2.48 and 4 at 2.71 Å) and 4 Y at 3.38 Å"}, "shortest_distances_of_other_pairs_Å": {"Y–Y": 3.83, "Al–Al": 3.83}, "lowest_mixture_of_other_formulas": [{"formula": "YCu4Al", "space_group": "Cmmm", "share_of_atoms": 0.6, "formation_energy_eV_per_atom": -0.332, "structure_is_by_analogy": true}, {"formula": "YCu2", "space_group": "Imma", "share_of_atoms": 0.2, "formation_energy_eV_per_atom": -0.244, "structure_is_from": "the Materials Project"}, {"formula": "YCu5", "space_group": "P6/mmm", "share_of_atoms": 0.2, "formation_energy_eV_per_atom": -0.194, "structure_is_from": "the Materials Project"}], "energy_above_that_mixture_meV_per_atom": 82}, "structure": {"cell": {"a": 3.826, "c": 10.879}, "sites": [["Y", "2g", 0, 0.5, 0.2434], ["Cu", "1a", 0, 0, 0], ["Cu", "1b", 0.5, 0.5, 0], ["Cu", "1c", 0.5, 0.5, 0.5], ["Cu", "2g", 0, 0.5, 0.6447], ["Cu", "2g", 0, 0.5, 0.8655], ["Al", "1d", 0, 0, 0.5]], "relaxed_in": "r²SCAN", "before_relaxation": {"source": "a calculated one from the Alexandria database", "space_group": "P-4m2", "cell": {"a": 3.833, "c": 11.141}, "sites": [["Y", "2g", 0, 0.5, 0.2456], ["Cu", "1a", 0, 0, 0], ["Cu", "1b", 0.5, 0.5, 0], ["Cu", "1c", 0.5, 0.5, 0.5], ["Cu", "2g", 0, 0.5, 0.6447], ["Cu", "2g", 0, 0.5, 0.863], ["Al", "1d", 0, 0, 0.5]]}}, "notes_on_the_results": {"notes": ["No lower state came from starting with parallel or opposed spins."]}, "run_times": {"relaxation_and_ground_state": ["The learned potential PET-MAD, first guess at the structure, which DFT may not use (10 atoms): 10 s on 4 vCPUs (AMD EPYC).", "r²SCAN single point, 11 runs: from 14 s (10 atoms, 196 k-points, light settings) to 89 s (20 atoms, 98 k-points, spin-polarised, light settings) on 4 vCPUs (Intel Xeon), summing to 8.0 min.", "r²SCAN single point, 2 runs (20 atoms, spin-polarised, light settings): 23 s (100 k-points) and 41 s (128 k-points) on 16 vCPUs (Intel Xeon).", "r²SCAN relaxation, 2 runs (10 atoms, 4 steps): 19 s (256 k-points) and 26 s (588 k-points) on 16 vCPUs (Intel Xeon).", "r²SCAN single point with band energies (10 atoms, 300 k-points, bands at 149 k-points): 34 s on 16 vCPUs (Intel Xeon).", "Together these used 71 vCPU-minutes."]}}